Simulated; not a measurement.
{"material": "amorphous Fe₆₄B₁₉Al₁₇", "nominal_atomic_percent": {"Al": 17.0, "B": 19.0, "Fe": 64.0}, "how_its_cells_were_made": "The learned potential PET-OMat-S 1.0 cooled 4 melts of about 100 atoms (starting temperature 2200 to 2600 K) at 62 to 71 K/ps, with its pressure corrected to DFT's, to 45% of their starting temperature, and then to 300 K in a few ps. VASP, in r²SCAN at one k-point, with collinear spin from a ferromagnetic start, then relaxed each glass's atoms and volume at 0 K. So fast a quench leaves more disorder than a real glass has, and the composition may really crystallise or unmix.", "cell": "Number 4 of 4. One cell's values scatter about the glass's.", "atoms_in_the_cell": {"Al": 17, "B": 19, "Fe": 64}, "structure": {"method": "A learned potential's quench, relaxed in r²SCAN by VASP.", "cubic_cell_side_angstrom": 10.321, "positions_angstrom": {"Al": [[4.45, 6.48, 5.85], [4.32, 9.06, 5.72], [0.96, 9.19, 6.11], [8.61, 2.01, 9.12], [8.63, 4.36, 7.75], [0.63, 6.12, 7.66], [8.63, 5.96, 4.12], [2.17, 5.3, 4.85], [0.95, 1.26, 10.06], [6.13, 8.16, 10.05], [0.95, 1.39, 2.56], [2.15, 2.67, 5.56], [4.69, 6.55, 8.46], [5.15, 9.51, 3.18], [6.75, 7.44, 2.23], [9.85, 3.4, 0.91], [3.59, 3.53, 9.47]], "B": [[6.52, 3.43, 8.49], [3.76, 9.43, 7.97], [7.02, 1.11, 0.63], [6.06, 3.16, 5.62], [9.82, 2.83, 4.86], [7.44, 9.24, 3.5], [3.05, 8.74, 2.99], [1.08, 3.99, 7.13], [5.09, 9.84, 9.08], [10.21, 7.11, 1.27], [3.99, 1.74, 0.69], [7.61, 4.27, 3.09], [7.21, 6.07, 0.38], [4.58, 4.73, 3.26], [7.46, 10.28, 6.9], [4.16, 8.44, 1.56], [1.68, 9.38, 0.03], [0.96, 0.93, 6.96], [5.67, 1.98, 1.39]], "Fe": [[3.05, 4.78, 7.33], [0.1, 7.1, 5.42], [8.79, 2.58, 3.1], [6.85, 0.96, 2.8], [3.44, 0.85, 9.25], [10.25, 4.71, 5.61], [7.21, 10.2, 9.05], [5.41, 0.38, 7.32], [0.91, 9.08, 3.56], [9.15, 0.1, 3.29], [0.77, 7.65, 9.7], [6.5, 8.35, 7.15], [9.61, 9.76, 9.57], [0.34, 0.94, 4.93], [9.4, 0.22, 7.33], [2.02, 2.34, 8.0], [1.58, 9.76, 8.36], [0.12, 9.32, 1.37], [3.04, 3.22, 3.36], [2.51, 5.87, 9.61], [5.97, 3.06, 3.48], [2.14, 3.1, 1.07], [9.35, 8.06, 7.85], [0.63, 6.41, 3.2], [0.89, 4.03, 9.17], [2.98, 0.56, 6.66], [9.99, 2.53, 6.85], [2.5, 7.71, 4.66], [4.56, 6.49, 0.77], [5.71, 1.93, 9.55], [6.48, 10.16, 5.11], [2.1, 7.68, 1.46], [9.48, 5.71, 9.78], [8.01, 3.81, 5.23], [2.69, 0.21, 4.23], [8.08, 6.45, 6.4], [8.53, 7.74, 0.19], [0.59, 3.94, 3.28], [7.36, 6.47, 8.65], [4.55, 3.69, 1.37], [7.68, 9.56, 1.35], [2.65, 7.72, 7.39], [4.21, 1.41, 2.69], [7.1, 2.12, 7.12], [8.73, 5.54, 1.76], [6.19, 5.2, 1.98], [7.33, 3.23, 1.15], [9.02, 1.11, 1.04], [3.52, 8.49, 9.84], [4.73, 1.51, 5.04], [4.56, 2.72, 7.32], [5.22, 10.28, 0.75], [0.91, 5.34, 1.02], [9.06, 7.99, 2.88], [2.8, 10.24, 1.53], [4.28, 4.06, 5.24], [6.17, 4.82, 6.99], [6.24, 5.31, 4.5], [5.82, 4.76, 9.76], [6.53, 7.73, 4.76], [8.26, 1.33, 5.26], [2.85, 5.37, 2.27], [4.46, 6.97, 3.26], [8.71, 8.98, 5.4]]}}, "density": {"method": "The volume that VASP's r²SCAN gave after the learned potential's quench.", "known_error": "Against 31 measured amorphous metals it was 3% high on average, and its root-mean-square error in a change was 9%.", "g_per_cm3": 6.4}}